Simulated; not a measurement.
{"fragment": "Ta(CH3O)3(NH)", "formula": "TaC3H10NO3", "face": "ε-TaN(10-11)", "about": "Part of a network of reactions for the thermal atomic layer deposition of TaN on itself. The slab was cut from the crystal at rev-vdW-DF2's lattice (a = 5.210, c = 2.913 Å), and is 9.2 Å thick, with its lowest 58% of atoms held and N outermost. In rev-vdW-DF2 it had the lowest surface energy of 12 endings with the film's own formula, of 4 low-index faces that aren't polar, each in its smallest cell. In rev-vdW-DF2's tests of this slab with Cl, CO and an adatom, a finer k-mesh than the energies' moved an energy of adsorption by up to 0.02 eV (0.7%), a wider cell (where the site was the same) by 0.006 eV (0.3%), and more held layers by 0.03 eV (1.1%), where the percentages are of those energies' mean size. Vibrations are taken on a rigid slab, so by the reduced mass the stretch of a bond to one of its N, other than H's, can be a quarter or more too low. The film is taken to be this form of the crystal, though it may grow in another, or be amorphous.", "method": "Plane-wave PAW DFT. rev-vdW-DF2 made the structures and vibrations, from starts that learned potentials proposed, and r²SCAN+rVV10, optB88-vdW and RPBE are single points on those structures. optB88-vdW is close kin to rev-vdW-DF2, so their agreement shows little, and RPBE has no dispersion, so it binds large fragments too weakly. A star marks what is adsorbed. Each fragment is alone in its cell on a clean face, where a film that grows is crowded and rough. Energies are electronic, with no zero-point energy unless they say so. The slab is Ta48N48, with its lowest 56 atoms held, in a cell of 1.12 nm² by 27.5 Å, with a dipole correction. Its k-mesh is 2×2 shifted for structures and 3×3 shifted for energies, which are extrapolated from a Gaussian smearing of 0.2 eV. Each energy had a search for lower electronic states. rev-vdW-DF2's also tested for a magnet, and the other methods have spin only where it found one. Free molecules and solids were relaxed in rev-vdW-DF2 too, in cells and meshes of their own, and each method has one cutoff for them and the slab. Atoms count as bonded within 1.22 times the sum of their covalent radii plus 0.1 Å, and hollows of different stacking aren't told apart. Wavenumbers are with the slab held still, so by the reduced mass the stretch of a bond to one of its atoms is too low, by up to about half where that atom is much the lighter.", "search": "The learned potential PET-MAD relaxed 112 starts, which were made by docking it at random sites. It then tried 96 changes to the lowest. Another learned potential relaxed 144 more starts. DFT relaxed 4 of the proposed structures.", "known_errors": ["Against 9 binding energies of H, O and small molecules on Ru, Rh and Ir, derived from measurements, the mean absolute error was 0.33 eV (29% of the mean size) in rev-vdW-DF2, 0.49 (43%) in r²SCAN+rVV10, 0.33 (29%) in optB88-vdW and 0.29 (25%) in RPBE. In rev-vdW-DF2, all of them were too strong. RPBE's error is mostly that of NH₃ and two alkanes, which it binds too weakly or not at all. In rev-vdW-DF2, 7 differences between them of over 0.2 eV (0.61 on average) were 25% off, and 100% had the right sign. So rev-vdW-DF2 missed our pass mark (0.2 eV and 25%, with differences under 50% off and 85% right in sign). Trends between faces are barely tested. No measured case had a halogen, a precursor or a large ligand, or was on Mo or a compound.", "In all 26 whole reactions that were checked against tabulated enthalpies (of metal halides, carbonyls and RuO₄), all four methods put the way from the gaseous precursor to the film too far uphill, by a mean 1.6 to 1.9 eV a molecule (47% to 57% of the mean size). Their spread doesn't show this error, and how it's shared among the steps is unknown.", "A random 75 early fragments were searched again, about three times as hard and from another seed. In rev-vdW-DF2 that found a state over 0.1 eV lower (3% of a mean formation energy) in 6 of them, by at most 0.8 eV. The larger ones among them had had about 50 to 65 starts on PET-MAD, where later ones have 112."], "first_starts_that_became_something_else_on_PET-MAD": {"Ta(CH3O)2(NH)* + CH3O*": 11, "Ta(CH3O)3* + NH*": 2}, "formation_energy_eV": {"reaction": "Ta(solid) + 3 CH4(g) + 3 H2O(g) + NH3(g) → Ta(CH3O)3(NH)* + 5.5 H2(g)", "rev-vdW-DF2": -3.49, "r²SCAN+rVV10": -3.64, "optB88-vdW": -3.97, "RPBE": -0.67, "range": "3.30 eV, 112% of their mean size (0.48 eV without RPBE)", "signs": "agree"}, "in_rev-vdW-DF2": {"bonded": "Ta to 2 N and 4 Ta; O to 1 Ta (×2); N to 2 Ta", "bonds_to_the_slab_Å": {"Ta1–N(s)": [2.14, 2.14], "Ta1–Ta(s)": [2.86, 3.11, 3.31, 3.32], "O6–Ta(s)": [2.25], "O16–Ta(s)": [2.07], "N17–Ta(s)": [2.15, 2.19]}, "own_bonds_Å": {"Ta1–O6": 2.09, "C2–O6": 1.43, "Ta1–O11": 1.9, "C7–O11": 1.41, "Ta1–O16": 2.13, "C12–O16": 1.44, "Ta1–N17": 2.21}, "bader_charge_e": -0.53, "bader_charges_e": {"Ta1": 2.38, "C2": 0.49, "O6": -1.16, "C7": 0.54, "O11": -1.13, "C12": 0.47, "O16": -1.17, "N17": -1.42}, "work_function_eV": {"clean": 4.28, "with_it": 3.33}, "d_band_centre_of_the_bonded_atoms_when_clean_eV": 0.92, "largest_move_of_a_slab_atom_Å": 0.15, "wavenumbers_cm-1": "42 58 87 98 103 106 121 146 156 166 179 191 211 241 267 276 316 368 403 420 446 458 504 511 558 868 979 1018 1116 1121 1122 1138 1141 1148 1149 1405 1407 1419 1424 1430 1432 1433 1440 1442 2894 2909 2930 2963 2979 2981 2988 3007 3022 3267", "poses_and_their_eV_above_it_on_the_structures_mesh": [["Ta to 2 N and 4 Ta; O to 1 Ta (×2); N to 2 Ta", 0.0], ["Ta to 1 N and 4 Ta; O to 1 Ta; N to 2 Ta", 0.09], ["Ta to 2 N and 4 Ta; O to 1 Ta; O to 2 Ta; N to 2 Ta", 0.41]], "structure_Å": "Ta1 0.00 0.00 1.14; C2 0.02 2.80 2.46; H3 0.40 3.83 2.36; H4 0.37 2.37 3.42; H5 -1.08 2.84 2.45; O6 0.52 2.01 1.39; C7 -1.03 -1.84 3.53; H8 -0.28 -2.34 4.17; H9 -1.46 -2.58 2.84; H10 -1.83 -1.43 4.17; O11 -0.42 -0.80 2.80; C12 2.74 0.61 2.62; H13 2.77 1.69 2.43; H14 3.76 0.22 2.70; H15 2.18 0.40 3.54; O16 2.09 -0.07 1.53; N17 -1.90 1.01 0.65; H18 -2.66 0.46 1.07; Ta(s) -1.53 0.02 -1.28; Ta(s) 0.47 -2.61 -0.87; Ta(s) 0.50 2.66 -0.76; N(s) 0.54 0.59 -0.85; Ta(s) 2.67 -0.06 -0.46; N(s) -1.03 -1.57 0.12; Ta(s) -2.70 2.65 -0.49"}, "run_times": ["a search for a fragment's poses with the learned potential PET-MAD (114 atoms): 1,458 s on 16 vCPUs (Intel Xeon).", "relaxations with a learned potential, and not DFT (114 atoms): 48 s on one shared H100.", "rev-vdW-DF2 relaxation of a slab, 5 runs (96 to 114 atoms): 72 to 2,986 s each on 16 vCPUs (AMD EPYC, Intel Xeon).", "rev-vdW-DF2 single point on a slab, with a search for lower electronic states, 4 runs (96 to 114 atoms): 88 to 1,300 s each on 16 vCPUs (AMD EPYC, Intel Xeon).", "r²SCAN+rVV10 single point on a slab, with a search for lower electronic states, 2 runs (96 to 114 atoms): 280 to 632 s each on 16 vCPUs (AMD EPYC, Intel Xeon).", "optB88-vdW single point on a slab, with a search for lower electronic states, 2 runs (96 to 114 atoms): 127 to 159 s each on 16 vCPUs (AMD EPYC, Intel Xeon).", "RPBE single point on a slab, with a search for lower electronic states, 2 runs (96 to 114 atoms): 103 to 104 s each on 16 vCPUs (AMD EPYC, Intel Xeon).", "rev-vdW-DF2 force constants of an adsorbate by finite differences in the DFT code, 3 runs (114 atoms): 1,113 to 1,639 s each on 16 vCPUs (AMD EPYC)."]}